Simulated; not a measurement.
{"formula": "YPd2Sb", "space_group": "Fm-3m", "property": "core-level binding energy in X-ray photoemission", "of": {"line": "Sb 3d5/2"}, "method": {"name": "HSE06 without the valence electrons' spin–orbit coupling, with a core electron lifted to the Fermi level on one atom in a supercell of 32 atoms, and the valence electrons relaxed (ΔSCF)", "program": "dft", "known_error": "In our tests without moments, this calculation in HSE06 put 15 measured lines of elements past Ti too low by 0.4 to 2.8 eV, so only differences between one element's crystals should be set against measurements."}, "notes": ["The energies are the calculation's own, with no measured line to set their scale. In the supercell, the DFT code's search for a lower state of the electrons was off. Satellites, vibrations and surfaces are left out."], "structure": {"cell": {"a": 6.773}, "sites": [["Y", "4a", 0, 0, 0], ["Pd", "8c", 0.25, 0.25, 0.25], ["Sb", "4b", 0.5, 0.5, 0.5]], "relaxed_in": "r²SCAN", "starting_structure": "a calculated one from the Materials Cloud three-dimensional crystals database, as copied in the data set Massive Atomic Diversity"}, "values": {"binding_energy_from_the_fermi_level_eV": 525.64, "counted_from": "the Fermi level"}, "ground_state": {"method": "r²SCAN", "program": "dft", "energy_above_hull_meV_per_atom": 120, "magnetic_order": "none"}, "notes_on_the_results": {"notes": ["The same calculation in plain r²SCAN gives 528.13 eV. Part of that difference is the core's own, and alike in all of the element's crystals."]}, "run_times": {"this_property": ["HSE06 single point (4 atoms, 8×8×8 k-mesh): 17 s on 16 vCPUs (AMD EPYC).", "HSE06 ΔSCF core-level binding energy from a ground state and a spin-polarised core-hole run (32 atoms, 4×4×4 k-mesh): 13 min on 32 vCPUs (AMD EPYC).", "r²SCAN single point (4 atoms, 8×8×8 k-mesh): 4 s on 4 vCPUs (AMD EPYC).", "r²SCAN ΔSCF core-level binding energy from a ground state and a spin-polarised core-hole run (32 atoms, 4×4×4 k-mesh): 56 s on 16 vCPUs (AMD EPYC).", "Together these used 7.2 vCPU-hours."]}}